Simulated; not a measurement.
{"title": "Os dissolved in β-W", "series": ["Guests in β-W, on the host's site", "Os in elemental metals, on the host's site"], "method": "Plane-wave PAW DFT in our DFT code, in a neutral periodic cell of the ideal crystal, of fixed size, at 0 K, with no zero-point energy or spin–orbit coupling. The learned potential PET-OMat-S 1.0 proposed starting structures, and gives none of the values. r²SCAN relaxed them with quicker settings: a 2×2×2 k-mesh, a smearing of 0.2 eV, coarser grids, larger cores for a host's late metals, and plane waves that fade out around 390 eV. r²SCAN's energies are single points at those structures, on a 5×5×5 mesh (interpolated from a coarser one) with that cutoff at 570 eV and a search for lower electronic and magnetic states, and are extrapolated from a smearing of 0.1 eV to none. PBEsol, RPBE and optB86b-vdW gave single points on the coarse mesh, with spin only where r²SCAN has moments and with those structures stretched to each one's own lattice, and take r²SCAN's correction for the mesh.", "definitions": "A solution energy is that of putting one guest atom in the crystal, and is positive where that costs energy. The guest comes from hexagonal close-packed Os. A removed host atom joins the host. A relaxation volume is by how much the defect would swell a free crystal, from the cell's pressure. The strain energy is roughly what that swelling would take off the solution energy, and hasn't been taken off. A route's highest saddle includes the making of any vacancy, and so is its activation energy in equilibrium, along its easiest direction. Routes and sites that aren't listed aren't compared, and may be lower.", "known_errors": "These solution energies haven't been checked against measurements. In metals, solutes' activation energies by vacancies were on average 6% off the measured ones, and their differences 74%. That misses our mark for the differences. In tests, a final mesh 1.6 times as dense moved 9 solution energies by 0.03 eV on average (0.9% of their size, and 0.06 eV at most). Cells of twice the size moved 15 solution energies by 0.05 eV on average (1.4% of their size, and 0.19 eV at most). VASP in our DFT code's place moved 9 solution energies by 0.01 eV on average (0.3% of their size, and 0.03 eV at most).", "host": {"name": "β-W", "structure": "A15 (the β phase)", "space_group": "Pm-3n (223)", "r²SCAN lattice constants, Å": [5.054, 5.054, 5.054], "r²SCAN bulk modulus, GPa": 314, "supercell": "128 sites, at least 14.29 Å from their images"}, "sites": {"on the W site": {"solution energy, eV": {"r²SCAN": -0.23, "PBEsol": -0.19, "RPBE": -0.19, "optB86b-vdW": -0.19}, "agreement": "r²SCAN, PBEsol, RPBE and optB86b-vdW put it from -0.23 to -0.19 eV, a spread of 17% of r²SCAN's value.", "in r²SCAN": {"guest's nearest atoms' distances, Å": {"W": [2.81, 2.81, 2.81, 2.81, 2.81, 2.81, 2.81, 2.81, 2.81, 2.81, 2.82, 2.82]}, "guest's Bader charge, e": -1.4, "guest's Bader volume, Å³": 19.2, "guest's moment, μB": 0.0, "relaxation volume, Å³": -2.4, "those distances in the perfect crystal, Å": {"W": [2.83, 2.83, 2.83, 2.83, 2.83, 2.83, 2.83, 2.83, 2.83, 2.83, 2.83, 2.83]}, "guest's distance from the site, Å": 0.0, "largest move of a host atom, Å": 0.02, "strain energy of the fixed cell, eV": 0.0, "atoms around the guest (x y z from it, Å)": "W 1.26 0.00 2.51; W -1.26 0.00 2.51; W -1.26 0.00 -2.51; W 1.26 0.00 -2.51; W 0.00 -2.51 1.26; W 0.00 -2.51 -1.26; W 0.00 2.51 -1.26; W 0.00 2.51 1.26; W 2.52 -1.26 0.00; W -2.52 -1.26 0.00; W 2.52 1.26 0.00; W -2.52 1.26 0.00", "each Wyckoff site's energy over the lowest, with the quicker settings, eV": [["2a", 0.0], ["6c", 0.76]]}}}, "compared": {"each route's highest saddle over the guest on its lowest site, eV": {"by vacancies": {"r²SCAN": 7.19, "PBEsol": 7.03, "RPBE": 6.63, "optB86b-vdW": 6.76}}}, "run_times": ["r²SCAN relaxation of the perfect supercell, in our DFT code (128 atoms): 149 s on 16 vCPUs (AMD EPYC).", "r²SCAN single points at the full cutoff, on the fine mesh with a search for lower electronic states, and on the coarse mesh, in our DFT code, 2 runs (128 atoms): 57 s each on one H100.", "single points in PBEsol, RPBE, optB86b-vdW, in our DFT code, 2 runs (128 atoms): 12 to 13 s each on one H100.", "relaxations of a reference crystal or molecule in each functional, in our DFT code, 6 runs (1 to 8 atoms): 9 to 31 s each on 8 vCPUs (AMD EPYC, AMD EPYC 9755).", "a search for single sites' forms with the learned potential PET-OMat-S 1.0, which only proposes structures (128 atoms): 57 s on 4 vCPUs (Intel Xeon).", "r²SCAN relaxations of one site, in our DFT code (128 atoms): 1,081 s on 8 vCPUs (AMD EPYC 9755)."]}